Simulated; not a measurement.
{"formula": "SrCuTiSe3", "space_group": "Cmcm", "property": "orbital make-up of the electronic states", "method": {"name": "r²SCAN, with Löwdin's projections of the states", "program": "our DFT code", "known_error": "In our tests on 61 crystals, our DFT code and VASP agreed within 0.05 eV on a centre and 1 point on a share nine times in ten, but another choice of orbitals often changes a share by 10 to 60% of itself, and typically moves a centre by 0.1 eV, or by 0.3 for an early metal's d and 0.7 for a metal's p."}, "notes": ["Our DFT code projects the states on free atoms' orbitals, made orthogonal by Löwdin's method, and our own script averages over energy, so counts and shares are approximate.", "A shell's centre is the mean energy of the middle 80% of its filled states, over all its element's atoms, and its marks are the means around their 10% and 90% points. Its count includes its share of the bonds, so a formally empty shell has one too.", "Energies are from the valence-band top, and states are counted down to −12 eV, or −17 for Ti 3d and Se 4p. A shell may have gaps between its marks, so its centre is a mean and needn't be a level. Weight in a distant band can pull a mark far out, and the centre too.", "The shares of the highest filled and the lowest empty state are means over any states that are degenerate with them. Those within 0.3 eV can differ, since a flatter band nearby can outweigh that state.", "The rest of the states lies in shells that aren't named, such as most elements' outer s, or in no orbital, as between the atoms. Most metals' empty p shells aren't projected on, so their neighbours' counts and shares take in part of that weight.", "The empty d shell of Sr is projected on for the shares, and not for the counts.", "The d shell of Sr is wide enough to take in part of the neighbours' states, so its weight in the filled states can be too high.", "These states are calculated without spin–orbit coupling, which would split Se 4p.", "The remaining notes are on the crystal's structure and ground state.", "r²SCAN can choose the wrong magnetic order, or give one to a crystal that really has none."], "caution": "The crystal's structure or ground state is in some doubt; see the notes after the results.", "values": {"filled_shells": {"Cu 3d": {"electrons_per_atom": 9.7, "centre_eV": -2.69, "lower_mark_eV": -4.2, "upper_mark_eV": -1.3}, "Ti 3d": {"electrons_per_atom": 2.7, "centre_eV": -2.13, "lower_mark_eV": -6.0, "upper_mark_eV": -0.1}, "Se 4p": {"electrons_per_atom": 5.0, "centre_eV": -3.46, "lower_mark_eV": -5.3, "upper_mark_eV": -1.3}}, "shares_within_0.3_eV_of_the_valence_band_top_percent": {"Ti 3d": 77, "Se 4p": 16, "Cu 3d": 2, "Sr 4d": 2, "the rest": 2}, "shares_within_0.3_eV_of_the_conduction_band_bottom_percent": {"Ti 3d": 88, "Se 4p": 6, "Cu 3d": 2, "Sr 4d": 1, "the rest": 4}, "shares_of_the_highest_filled_state_percent": {"Ti 3d": 71, "Se 4p": 23, "Sr 4d": 2, "Cu 3d": 2, "the rest": 1}, "shares_of_the_lowest_empty_state_percent": {"Ti 3d": 96, "Sr 4d": 1, "the rest": 3}, "other_spins_edge_below_the_valence_band_top_eV": 0.27, "other_spins_edge_above_the_conduction_band_bottom_eV": 0.52, "top_and_bottom_have_opposite_spins": false}, "structure": {"cell": {"a": 3.958, "b": 13.346, "c": 9.928}, "sites": [["Sr", "4c", 0, 0.2442, 0.25], ["Cu", "4c", 0, 0.529, 0.25], ["Ti", "4a", 0, 0, 0], ["Se", "4c", 0, 0.9252, 0.25], ["Se", "8f", 0, 0.3686, 0.5518]], "relaxed_in": "r²SCAN", "starting_structure": "a calculated one from the Alexandria database"}, "ground_state": {"method": "r²SCAN", "program": "our DFT code", "energy_above_hull_meV_per_atom": 54, "magnetic_order": "ferromagnetic", "kind_of_order_is_decided_in_this_method": false}, "notes_on_the_results": {"notes": ["The remaining notes are on the crystal's structure and ground state.", "The magnetic order is undecided, since the lowest states are too close to rank with confidence.", "Without a U, the gap in r²SCAN of a compound with moments on an open d shell can be several times too narrow."]}, "run_times": {"this_property": ["Our DFT code, r²SCAN single point with density of states, 2 runs (12 atoms, 192 k-points, 1,350-point k-mesh for the density of states, spin-polarised): 2.6 to 2.9 min each on 16 vCPUs (Intel Xeon).", "Of these, the runs added for the analysis of the shells (methods run: r²SCAN) used 47 vCPU-minutes.", "Of these, the runs added for the analysis of the band edges (methods run: r²SCAN) used 41 vCPU-minutes.", "A calculation may also rest on runs that weren't added for it."]}}